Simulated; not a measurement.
{"property": "hyperfine couplings of a paramagnetic defect, as ESR and ENDOR would see them", "host": "α-quartz SiO₂", "formula": "SiO2", "defect": "B on a site of Si next to Ge on a site of Si", "symbol": "B_Si–Ge_Si", "charge": 1, "spin_S": "1", "method": "Every coupling is calculated by DFT, and not measured, in the plane-wave PAW program VASP 6.6.1 (a patched build), with the tensors as in Szász, Hornos, Marsman and Gali (Phys. Rev. B 88, 075202). Each is under its method's name: the screened hybrid HSE06; DD-PBE0, an unscreened hybrid with a share of 1/ε∞ = 0.417 of exact exchange (with ε∞ from r²SCAN in our DFT code); the meta-GGA r²SCAN; or the GGA PBEsol. With less exact exchange a trapped carrier tends to spread further. The cell has 144 sites, on r²SCAN's lattice from our DFT code, with the Γ point alone, a cutoff of 400 eV and the PAW files B, Ge_d_GW, O and Si_GW. The starting structure and the spin came from an earlier search over sites, shapes and spins, in r²SCAN and HSE06 in our DFT code. HSE06 relaxed it at that spin, aiming at forces under 0.05 eV/Å. Each method was then made self-consistent at that one structure and spin, from HSE06's orbitals. The contact term includes VASP's perturbative term for the core's polarisation at B and O, which VASP finds with a GGA's potential in every method. It leaves out the frozen core's polarisation at Ge and Si. No zero-field splitting is given, since this method can't give one for spins on heavier atoms or on separate anions. The calculation is scalar-relativistic, with no spin–orbit coupling, and so has no g shift and no orbital term. It has no vibrations either. Nuclear spins, moments and abundances are from EasySpin's table, after Stone (IAEA INDC(NDS)-0658 and 0650).", "lab_check": "For nuclei other than transition-metal guests' own, the method passed its check against 73 measured couplings of 45 centres: HSE06's median error in a coupling's size was 7%, with 65 within 30%. DD-PBE0's was 7%, r²SCAN's 10% and PBEsol's 19%. HSE06's median error in 16 measured quadrupole couplings' sizes was 8%, and 58 of 71 centres had the point group of their source's model. Signs weren't checked, and many of the measured values were read from abstracts or from others' tables. Another 8 measured centres have no finished calculation.", "known_error": "In tests in HSE06 on a few centres, the largest coupling of the atom with the most spin changed by up to 7% in a cell twice as large (5 centres, in SiC, AlN, Si₃N₄ and HfO₂), by up to 3% with a higher cutoff and finer grids (9 centres), and by under 1% when relaxed further (10). In the first two of those tests, weaker couplings changed by up to 11% and 6%. All of those were at the Γ point. For five more centres in smaller cells of InGaZnO₄, In₂O₃ and ZnO, three of them at a mean-value point, the higher cutoff and finer grids changed none by over 4%. In narrower gaps the spin reaches further, and the errors are larger: for Se⁺ in Si, in PBEsol, 512 sites on a mesh changed the nearest Si's coupling by about 20%, and a weaker one by over a factor of two. Each PAW file was tested on a few small radicals or free ions, against all-electron X2C in PySCF in the same functional, with the coupling's operator by our own code. Each isotope below has VASP's error in a for the worst test with s-like spin, and for the worst with pure p or d spin, whose a comes from polarisation alone, where there was such a test. Those errors are percentages of the all-electron HSE06 value, and a positive one lies on the side away from zero. With p or d spin, much of r²SCAN's and PBEsol's difference from HSE06 in a is this error in the core's treatment, so b and the atoms' spins compare the functionals more fairly. The field gradients weren't tested in that way. Quadrupole couplings of B, Zn, Ga, Ge and In may be somewhat off. Searching 61 defects again, with three times the random moves, found a lower state at 7 of their 183 stable charges (4%).", "definitions": "Couplings are for H = S·A·I, with the state's whole spin S, and include the sign of the isotope's magnetic moment. The isotropic part a is the contact term. The axial part b is half of the dipolar principal value of largest size, so an axial tensor has a + 2b along its axis and a − b across it. At g = 2, 28.0 MHz splits a line by 1 mT. Vzz is the electric field gradient's principal value of largest size, and η is |Vxx − Vyy|/|Vzz|. In the methods other than HSE06, b and Vzz are from the principal values whose axes lie nearest to HSE06's. An atom's spin is the net spin, in electrons, of all the space that is nearer to it than to any other atom, so a vacancy's is shared among its neighbours. The parts by angular momentum are those within its PAW sphere, which misses much of a diffuse orbital and can take in some of a neighbour's. Places are in Å from the defect's middle. They and the axes are in the Cartesian frame of the primitive cell below. A small v is a vacancy.", "notes": ["DD-PBE0 gathers the spin more tightly, and has a force of 1.0 eV/Å at this structure. In a host that screens so weakly HSE06 can still spread a hole too far."], "structure_in_HSE06": {"in_words": "One B lies on a 4-fold site of Si, with 4 O at 1.41 to 1.46 Å. One Ge lies on a 4-fold site of Si, with 4 O at 1.71 to 1.79 Å. Those two atoms are 3.04 Å apart.", "atoms_as_element_x_y_z_spin": ["B 1.22 0.06 -0.91 -0.04", "Ge -1.22 -0.06 0.91 0.00", "O 1.34 -0.89 -1.93 0.34", "O 0.38 -0.37 0.17 0.43", "O 2.38 0.42 -0.11 0.52", "O 0.83 1.24 -1.69 0.57", "O -1.15 1.08 2.17 0.00", "O -1.73 -1.58 1.52 0.00", "O -2.21 0.49 -0.39 0.01"]}, "spin_on_all_atoms_by_element": {"HSE06": {"B": -0.04, "Ge": 0.0, "O": 2.05, "Si": -0.01}, "DD-PBE0": {"B": -0.04, "Ge": 0.0, "O": 2.06, "Si": -0.01}, "r²SCAN": {"B": -0.03, "Ge": 0.0, "O": 2.06, "Si": -0.02}, "PBEsol": {"B": -0.02, "Ge": 0.0, "O": 2.03, "Si": -0.01}}, "isotopes": {"¹¹B": {"I": "3/2", "γ/2π_MHz/T": 13.663, "Q_barn": 0.04059, "natural_abundance_percent": 80.1, "tests_on_radicals": {"with s-like spin": {"all_electron_a_in_HSE06_MHz": 375, "VASP's_error_percent": {"HSE06": 1, "r²SCAN": 2, "PBEsol": 4}}, "with pure p spin": {"all_electron_a_in_HSE06_MHz": -22.0, "VASP's_error_percent": {"HSE06": 99, "r²SCAN": -81, "PBEsol": 5}}, "VASP's_error_in_b_in_HSE06_percent": 2}}, "⁷³Ge": {"I": "9/2", "γ/2π_MHz/T": -1.49, "Q_barn": -0.19, "natural_abundance_percent": 7.73, "tests_on_radicals": {"with s-like spin": {"all_electron_a_in_HSE06_MHz": -209, "VASP's_error_percent": {"HSE06": -3, "r²SCAN": -4, "PBEsol": 0}}, "with pure p spin": {"all_electron_a_in_HSE06_MHz": -60.2, "VASP's_error_percent": {"HSE06": -12, "r²SCAN": -18, "PBEsol": 1}}, "VASP's_error_in_b_in_HSE06_percent": -1}}, "¹⁷O": {"I": "5/2", "γ/2π_MHz/T": -5.774, "Q_barn": -0.0256, "natural_abundance_percent": 0.038, "tests_on_radicals": {"with s-like spin": {"all_electron_a_in_HSE06_MHz": -275, "VASP's_error_percent": {"HSE06": 3, "r²SCAN": 15, "PBEsol": 6}}, "with pure p spin": {"all_electron_a_in_HSE06_MHz": -58.8, "VASP's_error_percent": {"HSE06": 5, "r²SCAN": 69, "PBEsol": 19}}, "VASP's_error_in_b_in_HSE06_percent": 2}}, "²⁹Si": {"I": "1/2", "γ/2π_MHz/T": -8.465, "natural_abundance_percent": 4.6832, "tests_on_radicals": {"with s-like spin": {"all_electron_a_in_HSE06_MHz": -416, "VASP's_error_percent": {"HSE06": 1, "r²SCAN": -5, "PBEsol": 2}}, "with pure p spin": {"all_electron_a_in_HSE06_MHz": -145, "VASP's_error_percent": {"HSE06": 3, "r²SCAN": -15, "PBEsol": 8}}, "VASP's_error_in_b_in_HSE06_percent": -1}}}, "about_the_shells": "No symmetry was imposed on the runs. The approximate point group has those of the crystal's operations that keep the nearby atoms within 0.07 Å (0.2 Å in a flexible network, if its bonds match), and the main spins and their couplings within 15%, in HSE06 or on a mesh if one was run. Spins and tensors are averaged over it, since the supercell and its k-point often have less symmetry than the defect. Where they split like nuclei by more than that, the group found is too low. A shell is the nuclei of one element that lie about as far from the defect's middle and whose principal values match within about 5% of the largest, by symmetry or by chance. Its values are their mean, and its place, neighbours and axis are those of one of them. Only the defect's own atoms, those with the most spin and the most strongly coupled are given, and none that lies nearly as close to the defect's image in the next cell. The values are for one frozen structure, whose spin can be gathered on fewer atoms than ESR finds. A real centre that hops or tunnels between like distortions shows their average, and one on another of the host's sites may differ.", "approximate_point_group": "C1", "shells": [{"nucleus": "¹¹B", "count": 1, "role": "the defect's own", "place_Å": "1.22 0.06 -0.91", "from_the_nearest_atom_with_the_most_spin_Å": 1.46, "neighbours": "4 O at 1.41 to 1.46 Å", "spin_on_each_atom": {"HSE06": -0.035, "DD-PBE0": -0.044, "r²SCAN": -0.033, "PBEsol": -0.02}, "spin_in_its_sphere_in_HSE06": {"s": -0.009, "p": -0.028}, "isotropic_a_MHz": {"HSE06": -18.5, "DD-PBE0": -22.4, "r²SCAN": -18.2, "PBEsol": -12.3}, "core's_part_of_a_in_HSE06_MHz": 2.05, "axial_b_MHz": {"HSE06": 1.17, "DD-PBE0": 1.24, "r²SCAN": 1.06, "PBEsol": 1.05}, "principal_values_in_HSE06_MHz": [-20.2, -19.0, -16.1], "axis_of_b_in_HSE06": "0.22 -0.19 0.96", "quadrupole_coupling_eQVzz/h_MHz": {"HSE06": -0.68, "DD-PBE0": -0.87, "r²SCAN": -0.64, "PBEsol": -0.52}, "η_in_HSE06": 0.34}, {"nucleus": "⁷³Ge", "count": 1, "role": "the defect's own", "place_Å": "-1.22 -0.06 0.91", "from_the_nearest_atom_with_the_most_spin_Å": 3.55, "neighbours": "4 O at 1.71 to 1.79 Å", "spin_on_each_atom": {"HSE06": 0.0, "DD-PBE0": 0.0, "r²SCAN": -0.001, "PBEsol": 0.001}, "spin_in_its_sphere_in_HSE06": {"s": -0.002, "p": -0.002, "d": 0.004}, "isotropic_a_MHz": {"HSE06": 2.43, "DD-PBE0": 2.52, "r²SCAN": 2.83, "PBEsol": 1.92}, "axial_b_MHz": {"HSE06": -0.23, "DD-PBE0": -0.24, "r²SCAN": -0.18, "PBEsol": -0.17}, "principal_values_in_HSE06_MHz": [2.72, 2.6, 1.97], "axis_of_b_in_HSE06": "0.65 -0.44 -0.62", "quadrupole_coupling_eQVzz/h_MHz": {"HSE06": -35.5, "DD-PBE0": -37.3, "r²SCAN": -31.0, "PBEsol": -27.8}, "η_in_HSE06": 0.17}, {"nucleus": "¹⁷O", "count": 1, "role": "the one with the most spin in HSE06", "place_Å": "0.83 1.24 -1.69", "neighbours": "1 B at 1.46 Å and 1 Si at 1.69 Å", "spin_on_each_atom": {"HSE06": 0.569, "DD-PBE0": 0.678, "r²SCAN": 0.482, "PBEsol": 0.413}, "spin_in_its_sphere_in_HSE06": {"s": 0.009, "p": 0.479}, "isotropic_a_MHz": {"HSE06": -20.5, "DD-PBE0": -29.7, "r²SCAN": -29.6, "PBEsol": -8.19}, "core's_part_of_a_in_HSE06_MHz": 38.8, "axial_b_MHz": {"HSE06": -46.0, "DD-PBE0": -54.7, "r²SCAN": -38.8, "PBEsol": -31.7}, "principal_values_in_HSE06_MHz": [-113, 25.6, 25.4], "axis_of_b_in_HSE06": "-0.20 0.69 0.70", "quadrupole_coupling_eQVzz/h_MHz": {"HSE06": 9.87, "DD-PBE0": 11.2, "r²SCAN": 8.56, "PBEsol": 7.5}, "η_in_HSE06": 0.67}, {"nucleus": "¹⁷O", "count": 1, "place_Å": "2.38 0.42 -0.11", "from_the_nearest_atom_with_the_most_spin_Å": 2.36, "neighbours": "1 B at 1.45 Å and 1 Si at 1.68 Å", "spin_on_each_atom": {"HSE06": 0.518, "DD-PBE0": 0.566, "r²SCAN": 0.47, "PBEsol": 0.417}, "spin_in_its_sphere_in_HSE06": {"s": 0.009, "p": 0.44}, "isotropic_a_MHz": {"HSE06": -19.4, "DD-PBE0": -26.5, "r²SCAN": -29.6, "PBEsol": -8.9}, "core's_part_of_a_in_HSE06_MHz": 35.9, "axial_b_MHz": {"HSE06": -42.0, "DD-PBE0": -46.5, "r²SCAN": -37.5, "PBEsol": -31.2}, "principal_values_in_HSE06_MHz": [-103, 23.1, 22.0], "axis_of_b_in_HSE06": "0.73 0.15 -0.66", "quadrupole_coupling_eQVzz/h_MHz": {"HSE06": 8.83, "DD-PBE0": 9.6, "r²SCAN": 7.92, "PBEsol": 6.9}, "η_in_HSE06": 0.63}, {"nucleus": "¹⁷O", "count": 1, "place_Å": "0.38 -0.37 0.17", "from_the_nearest_atom_with_the_most_spin_Å": 2.49, "neighbours": "1 B at 1.43 Å and 1 Ge at 1.79 Å", "spin_on_each_atom": {"HSE06": 0.432, "DD-PBE0": 0.42, "r²SCAN": 0.41, "PBEsol": 0.38}, "spin_in_its_sphere_in_HSE06": {"s": 0.011, "p": 0.368}, "isotropic_a_MHz": {"HSE06": -29.5, "DD-PBE0": -36.2, "r²SCAN": -35.3, "PBEsol": -17.1}, "core's_part_of_a_in_HSE06_MHz": 30.0, "axial_b_MHz": {"HSE06": -33.9, "DD-PBE0": -34.1, "r²SCAN": -31.0, "PBEsol": -27.2}, "principal_values_in_HSE06_MHz": [-97.3, 6.16, 2.53], "axis_of_b_in_HSE06": "0.66 0.54 0.52", "quadrupole_coupling_eQVzz/h_MHz": {"HSE06": 7.08, "DD-PBE0": 7.05, "r²SCAN": 6.54, "PBEsol": 6.11}, "η_in_HSE06": 0.77}, {"nucleus": "¹⁷O", "count": 1, "place_Å": "1.34 -0.89 -1.93", "from_the_nearest_atom_with_the_most_spin_Å": 2.2, "neighbours": "1 B at 1.41 Å and 1 Si at 1.66 Å", "spin_on_each_atom": {"HSE06": 0.336, "DD-PBE0": 0.282, "r²SCAN": 0.325, "PBEsol": 0.309}, "spin_in_its_sphere_in_HSE06": {"s": 0.009, "p": 0.29}, "isotropic_a_MHz": {"HSE06": -27.1, "DD-PBE0": -31.6, "r²SCAN": -30.9, "PBEsol": -16.9}, "core's_part_of_a_in_HSE06_MHz": 23.5, "axial_b_MHz": {"HSE06": -26.2, "DD-PBE0": -23.0, "r²SCAN": -23.8, "PBEsol": -20.5}, "principal_values_in_HSE06_MHz": [-79.5, -3.02, 1.24], "axis_of_b_in_HSE06": "-0.03 0.81 -0.58", "quadrupole_coupling_eQVzz/h_MHz": {"HSE06": 6.16, "DD-PBE0": 5.79, "r²SCAN": 5.5, "PBEsol": 4.95}, "η_in_HSE06": 0.69}, {"nucleus": "¹⁷O", "count": 1, "place_Å": "-0.96 3.12 -1.80", "from_the_nearest_atom_with_the_most_spin_Å": 2.6, "neighbours": "2 Si at 1.59 to 1.63 Å", "spin_on_each_atom": {"HSE06": 0.05, "DD-PBE0": 0.035, "r²SCAN": 0.067, "PBEsol": 0.07}, "spin_in_its_sphere_in_HSE06": {"s": 0.001, "p": 0.045}, "isotropic_a_MHz": {"HSE06": -2.31, "DD-PBE0": -2.79, "r²SCAN": -3.95, "PBEsol": -1.18}, "core's_part_of_a_in_HSE06_MHz": 3.77, "axial_b_MHz": {"HSE06": -4.64, "DD-PBE0": -3.58, "r²SCAN": -5.91, "PBEsol": -5.81}, "principal_values_in_HSE06_MHz": [-11.6, 2.35, 2.3], "axis_of_b_in_HSE06": "0.69 -0.48 0.55", "quadrupole_coupling_eQVzz/h_MHz": {"HSE06": -5.51, "DD-PBE0": -5.75, "r²SCAN": -5.06, "PBEsol": -5.02}, "η_in_HSE06": 0.36}, {"nucleus": "²⁹Si", "count": 1, "place_Å": "-0.18 2.09 -2.73", "from_the_nearest_atom_with_the_most_spin_Å": 1.69, "neighbours": "4 O at 1.59 to 1.69 Å", "spin_on_each_atom": {"HSE06": -0.008, "DD-PBE0": -0.009, "r²SCAN": -0.01, "PBEsol": -0.006}, "spin_in_its_sphere_in_HSE06": {"s": -0.003, "p": -0.007, "d": -0.002}, "isotropic_a_MHz": {"HSE06": 10.8, "DD-PBE0": 12.4, "r²SCAN": 11.1, "PBEsol": 8.65}, "axial_b_MHz": {"HSE06": -0.4, "DD-PBE0": -0.4, "r²SCAN": -0.28, "PBEsol": -0.3}, "principal_values_in_HSE06_MHz": [11.5, 11.0, 10.0], "axis_of_b_in_HSE06": "0.63 -0.53 0.57"}], "agreement_between_methods": {"about": "Each is against HSE06. The overlap is 1 − Σ|s − s′|/Σ(|s| + |s′|) over all atoms, and is 1 where their spins are the same. The counts and the mean are over the shells above that have a principal value of 5 MHz or more in HSE06, and the mean is of the changes' sizes, in the principal value whose axis lies nearest to that of HSE06's largest.", "DD-PBE0": {"overlap_of_the_atoms'_spins": 0.92, "shells_with_the_same_sign_of_a": "7 of 7", "same_strongest_shell": true, "mean_change_in_the_largest_principal_value_percent": 14}, "r²SCAN": {"overlap_of_the_atoms'_spins": 0.91, "shells_with_the_same_sign_of_a": "7 of 7", "same_strongest_shell": true, "mean_change_in_the_largest_principal_value_percent": 7}, "PBEsol": {"overlap_of_the_atoms'_spins": 0.84, "shells_with_the_same_sign_of_a": "7 of 7", "same_strongest_shell": true, "mean_change_in_the_largest_principal_value_percent": 26}}, "host_crystal": {"space_group": "P3_221", "primitive_cell_Å": ["4.9192 0.0000 0.0000", "-2.4596 4.2602 0.0000", "0.0000 0.0000 5.4160"], "supercell_matrix": [[-2, 1, 0], [-2, -3, 0], [2, 1, 2]], "nearest_image_Å": 13}, "run_times": ["a rough start in PBEsol or PBEsol+U, an HSE06 relaxation, and the couplings in HSE06 and then in the three other methods, in VASP (144 atoms): 6,352 s on 16 vCPUs (AMD EPYC)."]}